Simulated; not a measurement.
{"material": "amorphous Si₇₁H₂₄B₅ at 1.995 g/cm³", "family": "covalent amorphous films", "design": {"base": "Si", "second": "B", "second_percent": 5, "third": "H", "third_percent": 24, "fourth": null, "fourth_percent": 0, "packing": 90}, "nominal_atomic_percent": {"B": 5.0, "H": 24.0, "Si": 71.0}, "method": "One cell of this glass, which learned potentials quenched from the melt and DFT then relaxed. One cell's values scatter about the glass's. Springs hindered gas molecules from forming while it was hot, and where there is Si they also hinder any O from bonding to C or H. The density is an input. So fast a quench leaves far more dangling bonds than a real film has, and the composition may really crystallise or unmix. VASP then calculated the cells in r²SCAN+rVV10 at one k-point, without spin. A cell counts as relaxed if no force is over 0.15 eV/Å. A learned potential proposes how the ions follow a strain or a field, and directions in which it slides are pinned. That can leave one cell's modulus a fifth too high. The moduli are Voigt's averages, an upper bound. Neighbours are counted within 0.4 Å of the sum of their covalent radii but not across four-membered rings, and their means are over the atoms other than hydrogen. The mean bond length averages each kind of bond's median, and leaves out bonds to hydrogen. The formation energy is from the elements' crystals and molecules, whose runs had their own cutoff and k-meshes, with no correction. The electrons' responses are plain r²SCAN's. The spectrum is of independent electrons on a finer mesh, with the empty bands raised by HSE06's shift. The index is at 633 nm, from ε∞ in a finite field, with that spectrum's dispersion. A defect's absorption can pull a cell's index below √ε∞.", "check_against_measurements": {"summary": "Against measurements on deposited films, at their measured densities, this method's mean error, and its root-mean-square error in a change, were: Young's modulus 15% high and 31% (9 cases, and 4 with no value); index 31% high and 76% (10 cases, and 7 with no value); dielectric constant κ 4% low and 23% (13 cases, and 1 with no value). Over amorphous materials of all sorts, they were 1% high and 2% for 50 bond lengths, and 1% high and 13% for 53 coordination numbers. The index did no better than predicting no change. No formation energy or thermal conductivity was compared.", "properties": {"Young's modulus": {"bar": "missed, with an error in a change of 31%, against a bar of 22% and 143% for predicting no change", "least_change_taken_as_resolved": "37%"}, "dielectric constant κ": {"bar": "missed, with an error in a change of 23%, against a bar of 15% and 40% for predicting no change", "least_change_taken_as_resolved": "27%"}, "mean bond length": {"bar": "missed, with an error in a change of 2.7% among films, against a bar of 2% and 22% for predicting no change", "least_change_taken_as_resolved": "4%"}, "mean coordination number": {"bar": "missed, with an error in a change of 13% (15% among films), against a bar of 10% and 69% for predicting no change", "least_change_taken_as_resolved": "17%"}}, "failed": {"refractive index": "an error in a change of 76%, against a bar of 3.5% and 18% for predicting no change"}}, "caution": "Some of these results are doubtful; see the notes after them.", "atoms_in_the_cell": {"B": 6, "H": 30, "Si": 87}, "density_g_per_cm3": 1.995, "youngs_modulus_gpa": 81.831, "mean_coordination": 4.065, "mean_bond_length_angstrom": 2.325, "formation_energy_ev_per_atom": 0.209, "pressure_gpa": -0.843, "bulk_modulus_gpa": 48.928, "shear_modulus_gpa": 33.503, "failures": [], "structure_from_the_learned_potential": {"cubic_cell_side_angstrom": 12.832, "positions_angstrom": {"B": [[2.813, 8.227, 7.286], [3.626, 9.981, 10.39], [5.458, 10.579, 7.742], [5.26, 10.778, 10.881], [4.6, 11.055, 9.309], [9.764, 12.142, 2.939]], "H": [[11.773, 0.149, 6.688], [1.773, 8.834, 7.326], [3.492, 12.639, 5.363], [7.986, 11.913, 7.67], [2.701, 9.489, 4.631], [5.264, 8.166, 8.875], [4.876, 10.858, 6.721], [8.891, 0.119, 3.092], [8.638, 10.275, 11.283], [12.243, 8.347, 9.932], [0.922, 11.71, 4.354], [5.414, 4.205, 4.231], [3.938, 12.02, 9.039], [6.815, 12.49, 9.602], [12.359, 8.619, 7.061], [11.348, 1.192, 9.42], [5.457, 1.692, 3.169], [6.214, 10.057, 10.751], [9.905, 11.441, 3.911], [8.112, 12.726, 5.351], [7.262, 11.185, 4.176], [5.017, 11.71, 3.6], [3.549, 8.746, 10.282], [8.005, 9.867, 9.294], [6.307, 9.739, 7.598], [10.393, 9.974, 9.205], [4.646, 3.781, 0.33], [0.711, 10.984, 7.482], [9.531, 10.359, 6.17], [10.493, 11.992, 8.661]], "Si": [[3.893, 4.967, 6.298], [7.654, 5.674, 5.992], [10.718, 5.529, 9.906], [10.161, 3.805, 4.202], [7.194, 6.009, 2.378], [0.598, 4.966, 7.153], [9.308, 8.94, 6.578], [7.073, 7.004, 11.194], [5.97, 5.218, 7.518], [11.474, 0.363, 2.649], [6.087, 10.691, 3.41], [9.348, 3.761, 10.707], [6.858, 10.477, 1.181], [5.63, 3.288, 11.878], [8.163, 2.655, 3.678], [9.803, 2.127, 12.455], [4.073, 9.237, 8.426], [3.3, 6.152, 2.226], [11.608, 12.562, 9.454], [4.085, 2.288, 3.197], [3.083, 2.96, 5.165], [1.211, 6.652, 1.132], [6.653, 1.304, 12.545], [9.338, 2.229, 7.109], [0.976, 10.255, 1.59], [12.212, 7.111, 4.259], [11.622, 0.876, 0.329], [7.771, 1.315, 5.589], [5.323, 7.36, 2.153], [0.726, 12.173, 2.944], [2.433, 0.222, 11.614], [9.221, 11.473, 11.944], [8.335, 4.663, 0.898], [12.758, 4.715, 0.55], [1.052, 3.322, 3.86], [10.586, 5.476, 0.946], [4.342, 3.575, 10.011], [11.463, 11.878, 11.676], [10.629, 7.526, 12.508], [6.172, 3.074, 8.514], [0.712, 1.667, 12.191], [6.87, 4.527, 4.118], [0.583, 2.92, 10.194], [11.545, 1.614, 6.514], [3.546, 12.353, 0.711], [12.795, 4.988, 11.034], [2.446, 0.87, 2.276], [7.418, 4.759, 11.657], [5.634, 11.97, 12.582], [12.588, 8.356, 2.259], [6.085, 8.383, 0.172], [4.233, 9.555, 12.294], [8.139, 2.37, 1.319], [2.076, 1.015, 7.982], [1.58, 6.62, 11.555], [0.318, 10.344, 12.142], [0.89, 5.447, 4.84], [5.525, 6.672, 9.439], [11.842, 2.173, 4.201], [3.578, 3.924, 1.59], [11.24, 5.696, 7.571], [5.843, 1.28, 7.006], [5.593, 8.58, 4.258], [11.336, 7.771, 6.38], [1.461, 2.95, 1.343], [0.881, 11.916, 8.633], [0.41, 2.677, 7.806], [3.391, 5.824, 9.982], [1.911, 11.044, 10.561], [6.601, 12.189, 8.157], [3.03, 6.286, 4.544], [3.63, 0.987, 6.263], [7.741, 7.893, 5.174], [3.31, 10.16, 1.485], [2.745, 1.935, 10.008], [8.433, 0.755, 11.119], [8.857, 7.471, 3.119], [2.522, 6.209, 7.813], [3.455, 8.41, 5.347], [9.189, 10.958, 1.404], [9.224, 9.109, 8.942], [8.348, 2.261, 9.24], [10.213, 8.811, 1.601], [9.627, 4.456, 6.4], [9.325, 7.374, 10.536], [12.652, 8.21, 11.367], [10.53, 5.887, 3.233]]}}, "structure_relaxed_by_dft": {"cubic_cell_side_angstrom": 12.832, "positions_angstrom": {"B": [[2.846, 8.195, 7.289], [3.634, 10.032, 10.388], [5.414, 10.589, 7.736], [5.229, 10.807, 10.926], [4.661, 11.114, 9.306], [9.731, 12.097, 2.957]], "H": [[11.726, 0.121, 6.678], [1.808, 8.822, 7.328], [3.509, 12.613, 5.329], [7.959, 11.902, 7.66], [2.67, 9.473, 4.634], [5.294, 8.192, 8.938], [4.823, 10.907, 6.724], [8.858, 0.09, 3.106], [8.672, 10.295, 11.249], [12.218, 8.35, 9.894], [0.953, 11.695, 4.349], [5.416, 4.186, 4.28], [3.932, 12.036, 9.025], [6.743, 12.595, 9.557], [12.359, 8.628, 7.082], [11.316, 1.229, 9.359], [5.501, 1.643, 3.126], [6.193, 10.08, 10.776], [9.836, 11.362, 3.917], [8.124, 12.716, 5.365], [7.28, 11.197, 4.217], [5.038, 11.741, 3.593], [3.58, 8.791, 10.676], [7.966, 9.852, 9.289], [6.27, 9.746, 7.57], [10.381, 9.999, 9.204], [4.659, 3.788, 0.323], [0.679, 11.0, 7.47], [9.546, 10.376, 6.191], [10.519, 11.954, 8.678]], "Si": [[3.9, 4.965, 6.281], [7.67, 5.691, 5.994], [10.728, 5.536, 9.872], [10.175, 3.806, 4.194], [7.155, 6.014, 2.388], [0.603, 4.928, 7.128], [9.311, 8.951, 6.581], [7.093, 7.035, 11.204], [5.975, 5.239, 7.508], [11.445, 0.313, 2.684], [6.109, 10.713, 3.431], [9.344, 3.794, 10.698], [6.851, 10.492, 1.202], [5.656, 3.283, 11.847], [8.169, 2.664, 3.671], [9.838, 2.172, 12.45], [4.075, 9.25, 8.453], [3.336, 6.164, 2.199], [11.612, 12.607, 9.447], [4.136, 2.249, 3.171], [3.121, 2.944, 5.136], [1.237, 6.621, 1.089], [6.658, 1.307, 12.572], [9.315, 2.232, 7.1], [0.972, 10.233, 1.549], [12.221, 7.108, 4.262], [11.608, 0.901, 0.392], [7.772, 1.311, 5.565], [5.325, 7.412, 2.156], [0.719, 12.147, 2.94], [2.468, 0.228, 11.633], [9.233, 11.49, 11.936], [8.321, 4.67, 0.935], [12.738, 4.681, 0.523], [1.05, 3.271, 3.874], [10.58, 5.467, 0.955], [4.333, 3.583, 10.01], [11.467, 11.936, 11.675], [10.642, 7.513, 12.482], [6.178, 3.087, 8.498], [0.67, 1.591, 12.192], [6.864, 4.526, 4.13], [0.628, 2.91, 10.193], [11.523, 1.592, 6.505], [3.519, 12.263, 0.737], [12.801, 4.977, 11.014], [2.445, 0.834, 2.277], [7.433, 4.794, 11.681], [5.613, 12.025, 12.629], [12.58, 8.326, 2.245], [6.114, 8.392, 0.18], [4.257, 9.531, 12.274], [8.176, 2.352, 1.318], [2.09, 1.013, 7.973], [1.57, 6.632, 11.51], [0.29, 10.363, 12.126], [0.902, 5.425, 4.801], [5.52, 6.686, 9.462], [11.826, 2.141, 4.193], [3.61, 3.921, 1.608], [11.256, 5.685, 7.54], [5.839, 1.301, 6.959], [5.59, 8.598, 4.275], [11.343, 7.779, 6.386], [1.484, 2.949, 1.344], [0.875, 11.929, 8.622], [0.392, 2.646, 7.804], [3.379, 5.836, 9.963], [1.895, 11.073, 10.565], [6.576, 12.209, 8.132], [3.046, 6.279, 4.528], [3.626, 0.96, 6.237], [7.744, 7.909, 5.172], [3.295, 10.025, 1.493], [2.779, 1.915, 10.011], [8.457, 0.785, 11.148], [8.841, 7.47, 3.12], [2.512, 6.192, 7.788], [3.452, 8.409, 5.342], [9.178, 10.944, 1.385], [9.214, 9.122, 8.939], [8.35, 2.261, 9.248], [10.202, 8.79, 1.585], [9.629, 4.456, 6.393], [9.341, 7.381, 10.522], [12.643, 8.234, 11.329], [10.52, 5.893, 3.236]]}}, "notes_on_the_results": {"known_limit": "A later test found that the cells of amorphous Si₇₁H₂₄B₅ at 1.995 g/cm³ (a packing of 90) have partly unmixed. On average, Si is 93% of the atoms in a cell's richer half and 53% in the other, where a random mix would give about 78% and 64%. The means over the cells may therefore depend on their size, and needn't be a uniform film's. "}, "run_times": ["melt and quenches on learned NEPs in LAMMPS, and an anneal on PET-MAD-S 1.6, 6 runs (117 to 123 atoms): 2,581 to 3,080 s each on 4 vCPUs (Intel Xeon).", "r²SCAN+rVV10 relaxation in VASP, 6 runs (117 to 123 atoms): 273 to 544 s each on 16 vCPUs (AMD EPYC, Intel Xeon).", "r²SCAN response to a field in VASP, 4 runs (117 to 123 atoms): 831 to 1,766 s each on 16 vCPUs (AMD EPYC, Intel Xeon).", "r²SCAN+rVV10 force constants in VASP, 4 runs (117 to 123 atoms): 357 to 834 s each on 16 vCPUs (AMD EPYC, Intel Xeon).", "r²SCAN+rVV10 elastic constants in VASP, 6 runs (117 to 123 atoms): 661 to 1,071 s each on 16 vCPUs (AMD EPYC, Intel Xeon).", "HSE06 levels in VASP, 4 runs (117 to 123 atoms): 74 to 199 s each on 16 vCPUs (AMD EPYC).", "r²SCAN optical spectrum in VASP, 4 runs (117 to 123 atoms): 269 to 443 s each on 16 vCPUs (AMD EPYC, Intel Xeon)."]}